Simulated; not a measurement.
{"reaction": "[Co(H₂O)₆]²⁺ + C₂F₃O₂⁻ ⇌ [Co(C₂F₃O₂)(H₂O)₅]⁺ + H₂O", "what": "Binding of C₂F₃O₂⁻, to give Co(II) with 1 × trifluoroacetate, at a net charge of +1", "ligand": {"name": "trifluoroacetate", "as_a_neutral_molecule": "C₂HF₃O₂", "SMILES_without_its_movable_protons,_and_with_its_donors_numbered": "[O-:1]C(C(F)(F)F)=[O:2]"}, "about": "An equilibrium in water at 25 °C and infinite dilution, of the sort that decides what wet etches, cleans and polishes dissolve and keep in solution. A complex here has one central atom, and is given in its lowest form found, with whatever number of bound waters that has. Ions and ligands are crossed to fill series, so many of these species would really precipitate, polymerise or react further, or form too slowly to be seen, and none of that is considered.", "series": ["Binding of C₂F₃O₂⁻, to give M(II) with 1 × trifluoroacetate, at a net charge of +1", "Binding of L, with a charge of −1, to give Co(II) with 1 × L, at a net charge of +1", "Binding of C₂F₃O₂⁻, to give Co(II) with n × trifluoroacetate, at a net charge of +2 − n"], "method": {"solvent": "There are two models of the water, both inside a continuum. The fuller one gives each solute 12 explicit outer waters, beyond any that are bound to its centre. The other has no outer waters. The continuum has no hydrogen bonds, and hydrates small or highly charged ions too weakly, so without outer waters a reaction that neutralises charge is often too favourable by many powers of ten.", "structures": "The learned potential OrbMol-v2, with a cheap continuum and corrections from DFT, searched the number of bound waters, the donors, the protons' places, the shape and the conformation. The lowest forms were then relaxed in B3LYP-D4 by PySCF, in C-PCM water with SMD's radii, with def2-SVP on H to F, def2-TZVP on heavier atoms (less the main groups' f functions), and diffuse functions on N, chalcogens and halogens. They were ranked by their free energy in ωB97M-V, the main method, less 8 kJ/mol for each bound water, which is our estimate of its gain from outer waters. The lowest was given outer waters, as were any close second and any likely form with one or two more bound waters, which may last only among outer ones. The lowest of those was then taken, by that method and the potential's vibrations, or by DFT's own where those were in doubt. It's used in every method. The model with no outer waters uses the form from which that cluster was begun, which needn't be its own lowest. Except under its clusters, a species is described below as it is with no outer waters.", "outer_waters": "The learned potential searched about 250 arrangements of the outer waters on that form, and B3LYP-D4 relaxed the whole of the likeliest cluster in which the solute keeps its protons and ligands. Its vibrations are from one-sided differences of DFT's forces, less the potential's estimate of their anharmonic error. A solute X has the chemical potential of X(H₂O)₁₂, less that of (H₂O)₁₂ at a twelfth of the liquid's concentration. One minimum so stands for the liquid's many arrangements. Bound waters may come off as it relaxes, which leaves more than 12 outer ones, and those further ones are subtracted at water's own chemical potential. The solute's conformation isn't searched again among the waters, so it may keep an inner hydrogen bond that they would really open. A free ligand, or an ion with only water's ligands, usually has the mean of two or three independent searches. Any CCSD(T) value with outer waters is ωB97M-V's, plus what CCSD(T) changes in the reaction without them, in which each proton is for this counted as H₃O⁺ less H₂O. There is none if a species has another form among the waters.", "free_energies": "All methods share the terms for nuclear motion: a rigid rotor with B3LYP-D4's unscaled harmonic vibrations, from differences of its forces, with Grimme's free-rotor entropy for modes under about 100 cm⁻¹. Small imaginary wavenumbers, which waters' nearly free turns often give, count as real. The terms include the spin's multiplicity and the symmetry number, which for a complex and its clusters is that of its donors on the nearest ideal polyhedron, halved if it's chiral and its ligand isn't. A linear complex has the whole molecule's, if that is larger. Other forms, conformers and orbital degeneracy aren't counted. Solutes are at 1 mol/L, and water is the pure liquid.", "energies": "Final energies are single points by PySCF, in the def2-TZVPD basis with density fitting, in SMD's continuum of water at 25 °C, with SMD18's radii for Br and I and at least 2 Å for each metal. Elements past Kr have def2's scalar-relativistic core potentials, and there is no other relativity, no spin–orbit coupling and no counterpoise correction. The second continuum is C-PCM, with 1.2 times the van der Waals radii (1.32 Å for H, and at least 2.4 Å for metals) and no surface tensions. The values in a vacuum are on the same structures. There most ions with two or more negative charges don't bind their last electrons, which only the basis holds in. Open shells are unrestricted. Several fillings of the centre's open shell were tried where its levels lie close.", "water": "With outer waters, a water molecule's chemical potential is the step from (H₂O)₁₂ to (H₂O)₁₃, by the means of about 16 searches of each. Without them, it's that of one molecule in the continuum, at 55.34 mol/L.", "properties": "Charges, spins and Wiberg's bond orders are of ωB97M-V's orbitals in SMD, in intrinsic atomic orbitals that are built on the free atoms' Hartree–Fock orbitals. The frontier levels are that calculation's too, where the lowest empty one is often a diffuse state, and the dipole is about the centre of mass.", "tests": "Of 464 species that were searched again with twice the starts, 13 came out over 14 kJ/mol lower with outer waters, which is 2.5 powers of ten in a constant, and 13 as much higher. The largest fall was 25 kJ/mol. Of 925 searches of outer waters on ions that had several, 1 ended over 25 kJ/mol above their middle one, or the lower of two. Such a stray is left out, but wouldn't be noticed in a complex with a ligand, which nearly always has only one. In 189 reactions with no outer waters, ωB97M-V/def2-QZVPPD was 2.9 kJ/mol from the main method on average (4.2% of their free energies' mean size). In 189 reactions with no outer waters, ωB97M-V by Psi4 was 0.9 kJ/mol from the main method on average (1.3% of their free energies' mean size).", "runs": "The runs below include those on rival forms, whose warnings needn't apply to the forms that are used."}, "results": [{"model": "with 12 outer waters", "equation": "[Co(H₂O)₆]²⁺ + C₂F₃O₂⁻ ⇌ [Co(C₂F₃O₂)(H₂O)₅]⁺ + H₂O", "known_error": "Against 553 binding constants that were measured, or follow from measured constants, ωB97M-V's values with 12 outer waters were 2.5 powers of ten off on average (50% of their mean size), with a mean error of +1.8. The other methods' average misses were: PBE0-D3(BJ) 3.3, r²SCAN-D4 2.9, CCSD(T) 2.5 (on 131). Between like-charged cases that differ only in the ion or the ligand, the 2741 changes were off by 67% of their measured mean size, and 92% of the 1754 of a power of ten or more had the right sign. Within one oxidation state, the 2708 changes were off by 67% of their measured mean size, and 92% of the 1736 of a power of ten or more had the right sign. The check of ωB97M-V, whose marks were 2 powers of ten, 50% and 85%, was missed. For the 270 with a ligand that we class, like this one, as binding by one donor, the mean error was +0.3, with a standard deviation of 1.9. For the 137 with this case's charges, the mean error was +1.3, with a standard deviation of 2.0. For the 52 with this ion, the mean error was +2.8, with a standard deviation of 2.4. Too few have this ligand to give an error for those.", "scatter": "Independent searches of one solute's outer waters scatter by about 6 kJ/mol, which here is a standard deviation of about 1.3 in the value.", "log₁₀ K of binding": {"ωB97M-V": 1.4, "PBE0-D3(BJ)": 1.8, "r²SCAN-D4": 1.8}, "agreement": "The 3 methods agree in sign, and span 0.4, or 29% of ωB97M-V's value. They share the structures and the model of the water, whose errors aren't in that spread."}, {"model": "with no outer waters", "equation": "[Co(H₂O)₆]²⁺ + C₂F₃O₂⁻ ⇌ [Co(C₂F₃O₂)(H₂O)₅]⁺ + H₂O", "known_error": "Against 553 binding constants that were measured, or follow from measured constants, ωB97M-V's values with no outer waters were 9.3 powers of ten off on average (185% of their mean size), with a mean error of +9.3. The other methods' average misses were: PBE0-D3(BJ) 10.0, r²SCAN-D4 10.1, LC-ωPBE-D3(BJ) 10.4, CCSD(T) 9.1 (on 188). Between like-charged cases that differ only in the ion or the ligand, the 2741 changes were off by 121% of their measured mean size, and 93% of the 1754 of a power of ten or more had the right sign. Within one oxidation state, the 2708 changes were off by 120% of their measured mean size, and 93% of the 1736 of a power of ten or more had the right sign. The check of ωB97M-V, whose marks were 2 powers of ten, 50% and 85%, was missed. For the 270 with a ligand that we class, like this one, as binding by one donor, the mean error was +6.9, with a standard deviation of 5.1. For the 137 with this case's charges, the mean error was +7.7, with a standard deviation of 4.2. For the 52 with this ion, the mean error was +7.8, with a standard deviation of 5.1. Too few have this ligand to give an error for those.", "log₁₀ K of binding": {"ωB97M-V": 2.5, "PBE0-D3(BJ)": 2.6, "r²SCAN-D4": 3.0, "LC-ωPBE-D3(BJ)": 2.3}, "agreement": "The 4 methods agree in sign, and span 0.7, or 28% of ωB97M-V's value. They share the structures and the model of the water, whose errors aren't in that spread.", "in_another_continuum": {"ωB97M-V in C-PCM": 5.5}}], "free_energy's_parts_kJ_per_mol": {"ωB97M-V energy in a vacuum": -784.1, "ωB97M-V SMD solvation": 745.1, "B3LYP-D4 nuclear motion, with spin and symmetry": 24.9, "total with no outer waters": -14.0, "ωB97M-V change to the model with outer waters": 6.2, "total with 12 outer waters": -7.7}, "species": [{"species": "[Co(H₂O)₆]²⁺", "spin": "quartet", "spins_tried": ["quartet"], "ωB97M-V_⟨S²⟩": 3.754, "coordination_number": 6, "shape": "octahedral", "bonds_to_the_centre": [{"donor": "H₂O", "B3LYP-D4_lengths_Å": [2.112, 2.113, 2.113, 2.126, 2.126, 2.126], "ωB97M-V_bond_orders": [0.16, 0.16, 0.16, 0.16, 0.16, 0.16]}], "ωB97M-V_charges_e": {"Co": 1.44, "H₂O, on average": 0.09}, "ωB97M-V_spin_on_the_centre": 2.8, "most_positive_proton": {"on": "O", "ωB97M-V_charge_e": 0.436, "B3LYP-D4_bond_length_Å": 0.971}, "ωB97M-V_levels_eV": {"highest filled": -10.672, "lowest empty": 0.311}, "ωB97M-V_dipole_D": 8.37, "ωB97M-V_SMD_solvation_energy_kJ_per_mol": -928.8, "B3LYP-D4_zero_point_energy_kJ_per_mol": 384.8, "B3LYP-D4_symmetric_stretch_of_the_bonds_to_the_centre_cm⁻¹": 346, "symmetry_number": 24, "searched": {"relaxations by the learned potential": 396, "constitutions ranked by DFT": 13, "forms that DFT began to relax": 12}, "other_forms": [{"form": "[Co(H₂O)₅]²⁺", "spin": "quartet", "shape": "trigonal bipyramidal", "donors": {"H₂O": 5}, "free_energy_above_it_with_no_outer_waters_kJ_per_mol": {"ωB97M-V": 27.5, "PBE0-D3(BJ)": 23.6, "r²SCAN-D4": 29.8, "LC-ωPBE-D3(BJ)": 21.7}}], "its_clusters_with_outer_waters": [{"hydrogen_bonds_given_to_the_outer_waters": 12, "hydrogen_bonds_taken_from_them": 6, "ωB97M-V_charge_on_them_e": 0.52, "B3LYP-D4_bonds_to_the_centre_Å": {"H₂O": [2.138, 2.142, 2.143, 2.153, 2.156, 2.156]}, "ωB97M-V_chemical_potential_less_that_with_no_outer_waters_kJ_per_mol": -12.3}, {"hydrogen_bonds_given_to_the_outer_waters": 12, "hydrogen_bonds_taken_from_them": 3, "ωB97M-V_charge_on_them_e": 0.63, "B3LYP-D4_bonds_to_the_centre_Å": {"H₂O": [2.072, 2.134, 2.137, 2.148, 2.15, 2.172]}, "ωB97M-V_chemical_potential_less_that_with_no_outer_waters_kJ_per_mol": -23.4}, {"hydrogen_bonds_given_to_the_outer_waters": 12, "hydrogen_bonds_taken_from_them": 4, "ωB97M-V_charge_on_them_e": 0.59, "B3LYP-D4_bonds_to_the_centre_Å": {"H₂O": [2.073, 2.13, 2.151, 2.156, 2.162, 2.167]}, "ωB97M-V_chemical_potential_less_that_with_no_outer_waters_kJ_per_mol": -14.9}]}, {"species": "C₂F₃O₂⁻", "spin": "singlet", "ωB97M-V_most_negative_donor's_charge_e": -0.73, "ωB97M-V_levels_eV": {"highest filled": -10.246, "lowest empty": 1.077}, "ωB97M-V_dipole_D": 6.32, "ωB97M-V_SMD_solvation_energy_kJ_per_mol": -242.4, "B3LYP-D4_zero_point_energy_kJ_per_mol": 67.6, "symmetry_number": 1, "searched": {"relaxations by the learned potential": 132, "constitutions ranked by DFT": 1, "forms that DFT began to relax": 2}, "its_clusters_with_outer_waters": [{"hydrogen_bonds_given_to_the_outer_waters": 0, "hydrogen_bonds_taken_from_them": 4, "ωB97M-V_charge_on_them_e": -0.23, "ωB97M-V_chemical_potential_less_that_with_no_outer_waters_kJ_per_mol": 12.7}, {"hydrogen_bonds_given_to_the_outer_waters": 0, "hydrogen_bonds_taken_from_them": 4, "ωB97M-V_charge_on_them_e": -0.25, "ωB97M-V_chemical_potential_less_that_with_no_outer_waters_kJ_per_mol": 9.7}, {"hydrogen_bonds_given_to_the_outer_waters": 0, "hydrogen_bonds_taken_from_them": 4, "ωB97M-V_charge_on_them_e": -0.25, "ωB97M-V_chemical_potential_less_that_with_no_outer_waters_kJ_per_mol": 10.7}]}, {"species": "[Co(C₂F₃O₂)(H₂O)₅]⁺", "spin": "quartet", "spins_tried": ["quartet"], "ωB97M-V_⟨S²⟩": 3.754, "coordination_number": 6, "shape": "octahedral", "opposite_each_other": ["H₂O and H₂O", "H₂O and H₂O", "H₂O and carboxyl O of C₂F₃O₂"], "bonds_to_the_centre": [{"donor": "carboxyl O of C₂F₃O₂", "B3LYP-D4_lengths_Å": [2.092], "ωB97M-V_bond_orders": [0.18]}, {"donor": "H₂O", "B3LYP-D4_lengths_Å": [2.118, 2.123, 2.125, 2.132, 2.133], "ωB97M-V_bond_orders": [0.17, 0.16, 0.16, 0.15, 0.15]}], "ωB97M-V_charges_e": {"Co": 1.43, "C₂F₃O₂": -0.81, "H₂O, on average": 0.08}, "ωB97M-V_spin_on_the_centre": 2.8, "most_positive_proton": {"on": "O", "ωB97M-V_charge_e": 0.435, "B3LYP-D4_bond_length_Å": 0.971}, "ωB97M-V_levels_eV": {"highest filled": -10.355, "lowest empty": 0.433}, "ωB97M-V_dipole_D": 23.1, "ωB97M-V_SMD_solvation_energy_kJ_per_mol": -395.3, "B3LYP-D4_zero_point_energy_kJ_per_mol": 395.9, "symmetry_number": 4, "searched": {"relaxations by the learned potential": 176, "constitutions ranked by DFT": 12, "forms that DFT began to relax": 9}, "other_forms": [{"form": "[Co(C₂F₃O₂)(H₂O)₄]⁺", "spin": "quartet", "shape": "octahedral", "donors": {"carboxyl O of C₂F₃O₂": 2, "H₂O": 4}, "free_energy_above_it_with_no_outer_waters_kJ_per_mol": {"ωB97M-V": 8.7, "PBE0-D3(BJ)": 9.2, "r²SCAN-D4": 10.5, "LC-ωPBE-D3(BJ)": 5.3}}], "B3LYP-D4_harmonic_wavenumbers_cm⁻¹": "36i 31 45 72 79 94 97 115 122 125 133 141 147 152 158 162 174 200 245 266 276 313 318 327 339 378 388 393 399 412 430 472 516 536 561 575 580 590 604 718 798 818 903 1096 1150 1204 1469 1582 1583 1583 1586 1589 1687 3318 3750 3751 3751 3753 3798 3824 3827 3827 3828", "B3LYP-D4_atoms_Å": "Co 0.000 0.000 0.000; O 1.462 0.805 -1.261; C 2.467 0.204 -1.721; C 3.287 1.049 -2.748; F 4.534 0.585 -2.909; F 2.682 1.014 -3.956; F 3.376 2.339 -2.382; O 2.863 -0.950 -1.501; O 1.014 -1.845 0.227; O -1.012 1.862 -0.232; O 0.953 0.796 1.722; O -1.587 -0.732 1.210; O -0.901 -0.838 -1.742; H -1.152 -0.199 -2.428; H 0.608 0.499 2.580; H -1.601 -1.696 1.328; H 1.351 -2.020 1.121; H -1.854 1.938 0.246; H -1.209 2.123 -1.146; H -1.692 -1.380 -1.591; H -1.636 -0.361 2.106; H 1.811 -1.725 -0.353; H 0.983 1.765 1.774", "its_clusters_with_outer_waters": [{"hydrogen_bonds_given_to_the_outer_waters": 9, "hydrogen_bonds_taken_from_them": 6, "ωB97M-V_charge_on_them_e": 0.28, "B3LYP-D4_bonds_to_the_centre_Å": {"carboxyl O of C₂F₃O₂": [2.13], "H₂O": [2.122, 2.137, 2.147, 2.148, 2.158]}, "ωB97M-V_chemical_potential_less_that_with_no_outer_waters_kJ_per_mol": -8.6}], "the_first_cluster's_B3LYP-D4_atoms_Å": "Co 0.000 0.000 0.000; O 1.770 0.282 -1.151; C 2.511 -0.611 -1.644; C 3.680 -0.057 -2.520; F 4.163 -0.981 -3.361; F 3.305 1.005 -3.253; F 4.698 0.342 -1.726; O 2.461 -1.838 -1.494; O 0.531 -2.051 0.352; O -0.626 2.001 -0.414; O 0.910 0.670 1.797; O -1.833 -0.340 1.065; O -1.012 -0.724 -1.763; H -1.592 -0.007 -2.126; H 0.204 0.911 2.452; H -2.100 -1.281 0.997; H 0.961 -2.132 1.242; H -1.132 2.437 0.316; H -1.223 2.005 -1.205; H -1.592 -1.470 -1.517; H -1.774 -0.075 2.013; H 1.251 -2.203 -0.311; H 1.514 1.456 1.714; O -1.590 1.240 6.011; H -0.763 1.070 6.491; H -2.212 0.582 6.360; O -0.326 1.827 -4.664; H 0.360 2.481 -4.389; H 0.080 0.939 -4.537; O 1.792 3.047 -1.168; H 2.043 2.109 -1.311; H 0.852 2.931 -0.898; O -1.283 1.102 3.281; H -1.400 1.152 4.259; H -1.667 1.917 2.889; O -3.960 1.334 0.341; H -3.282 0.646 0.530; H -4.751 1.047 0.821; O 1.543 3.704 -3.841; H 1.191 4.603 -3.924; H 1.645 3.555 -2.869; O -2.065 1.593 -2.655; H -1.491 1.758 -3.457; H -2.965 1.871 -2.879; O -2.219 3.034 1.558; H -3.014 2.587 1.173; H -2.431 3.978 1.611; O -2.047 -2.839 -0.078; H -1.080 -2.874 0.098; H -2.381 -3.740 0.041; O 2.602 2.748 1.476; H 2.387 3.524 2.015; H 2.388 3.010 0.549; O 0.594 -0.736 -4.091; H 0.058 -0.880 -3.281; H 0.300 -1.417 -4.713; O 1.805 -1.770 2.729; H 1.592 -0.822 2.564; H 1.326 -2.001 3.540"}], "run_times": ["a search by a learned potential (OrbMol-v2, with a cheap continuum), with single points by B3LYP-D4 in C-PCM water in PySCF, 4 runs (3 to 22 atoms): 18 to 286 s each on 8 vCPUs (AMD EPYC, Intel Xeon).", "relaxation of the likeliest forms by B3LYP-D4 in C-PCM water, in PySCF, 2 runs (22 atoms): 819 to 1,046 s each on 8 vCPUs (AMD EPYC, Intel Xeon).", "a search by a learned potential (OrbMol-v2, with a cheap continuum), with single points and forces by B3LYP-D4 in C-PCM water in PySCF, 2 runs (22 to 26 atoms): 264 to 733 s each on 8 vCPUs (AMD EPYC, Intel Xeon).", "relaxation of the likeliest forms by B3LYP-D4 in C-PCM water, in PySCF, 2 runs (3 to 7 atoms): 17 to 52 s each on 4 vCPUs (AMD EPYC).", "vibrations by B3LYP-D4 in C-PCM water, in PySCF, 2 runs (3 to 7 atoms): 5 to 68 s each on 4 vCPUs (AMD EPYC).", "def2-TZVPD single points in PySCF, in four functionals in SMD water, and in ωB97M-V also in C-PCM and a vacuum, 11 runs (3 to 23 atoms): 11 to 1,683 s each on 4 vCPUs (AMD EPYC, Intel Xeon).", "vibrations by B3LYP-D4 in C-PCM water, in PySCF, 4 runs (16 to 23 atoms): 251 to 1,441 s each on 16 vCPUs (AMD EPYC, Intel Xeon).", "a search of outer waters by a learned potential (OrbMol-v2, with a cheap continuum), 7 runs (43 to 59 atoms): 445 to 1,048 s each on 32 vCPUs (AMD EPYC, Intel Xeon).", "relaxation with outer waters by B3LYP-D4 in C-PCM water, in PySCF, 6 runs (43 to 55 atoms): 637 to 1,806 s each on 16 vCPUs (AMD EPYC, Intel Xeon).", "vibrations with outer waters by B3LYP-D4 in C-PCM water, in PySCF, 17 runs (43 to 59 atoms): 1,375 to 2,308 s each on 32 vCPUs (AMD EPYC, Intel Xeon).", "def2-TZVPD single points in PySCF, in three functionals in SMD water, 6 runs (43 to 55 atoms): 698 to 1,709 s each on 16 vCPUs (AMD EPYC).", "relaxation of the likeliest forms by B3LYP-D4 in C-PCM water, in PySCF (26 atoms): 2,043 s on 16 vCPUs (AMD EPYC).", "relaxation with outer waters by B3LYP-D4 in C-PCM water, in PySCF (59 atoms): 1,376 s on 32 vCPUs (AMD EPYC).", "def2-TZVPD single points in PySCF, in three functionals in SMD water (59 atoms): 1,953 s on 32 vCPUs (AMD EPYC)."]}